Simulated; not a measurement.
{"formula": "Y2Si2O7", "space_group": "P2_1/c", "property": "shifts of the vibrations at Γ with pressure", "method": {"name": "harmonic modes at Γ, from force constants by perturbation theory in r²SCAN, in cells with 2% less and more volume, with the shape and atoms relaxed", "program": "The DFT code, with our own scripts for the modes and their slopes", "known_error": "In our tests on 14 insulators without moments, half of 62 measured slopes, all under 10 cm⁻¹ per GPa, were met within 0.4, and nine in ten within 1.1."}, "notes": ["A Grüneisen parameter is −d ln ν/d ln V, and a slope is that times the frequency over the bulk modulus, both at zero pressure and 0 K.", "In our tests, two codes' Grüneisen parameters differed by up to 0.15 for lines above 170 cm⁻¹, and mostly by up to 0.4 for those from 90 to 150, and none under 90 was compared. For a line near 90 cm⁻¹ that pressure softens fast, they were −5.9 and −4.4.", "Polar modes are taken at their transverse frequencies.", "The cell's angles change too, so the axes' changes needn't add up to the volume's.", "The remaining notes are on the crystal's structure and ground state.", "The gap in r²SCAN is typically 20 to 30% too narrow, by our tests."], "structure": {"cell": {"a": 4.701, "b": 10.852, "c": 5.595, "beta": 96.09}, "sites": [["Y", "4e", 0.388, 0.1507, 0.5927], ["Si", "4e", 0.1405, 0.6118, 0.3566], ["O", "2a", 0, 0, 0], ["O", "4e", 0.1178, 0.2019, 0.2512], ["O", "4e", 0.2946, 0.5513, 0.135], ["O", "4e", 0.3771, 0.6823, 0.5399]], "relaxed_in": "r²SCAN", "starting_structure": "a calculated one from the Materials Project"}, "values": {"highest_mode_slope_cm-1_per_GPa": 4.5, "highest_mode_gruneisen_parameter": 0.57, "least_gruneisen_parameter_of_modes_from_50_cm-1": -2.7, "modes": [{"frequency_cm-1": 68, "symmetry": "Ag", "allowed_in": "Raman", "gruneisen_parameter": -2.7, "slope_cm-1_per_GPa": -1.3, "kinetic_energy_and_motion": "Y 66%, O 23%"}, {"frequency_cm-1": 106, "symmetry": "Bu", "allowed_in": "infrared", "gruneisen_parameter": -1.9, "slope_cm-1_per_GPa": -1.4, "kinetic_energy_and_motion": "O 82%; bends Si₂O₇ groups"}, {"frequency_cm-1": 114, "symmetry": "Bg", "allowed_in": "Raman", "gruneisen_parameter": -0.8, "slope_cm-1_per_GPa": -0.6, "kinetic_energy_and_motion": "Y 91%"}, {"frequency_cm-1": 115, "symmetry": "Au", "allowed_in": "infrared", "gruneisen_parameter": -0.4, "slope_cm-1_per_GPa": -0.3, "kinetic_energy_and_motion": "Y 78%, O 20%"}, {"frequency_cm-1": 120, "symmetry": "Au", "allowed_in": "infrared", "gruneisen_parameter": -0.6, "slope_cm-1_per_GPa": -0.5, "kinetic_energy_and_motion": "O 66%, Si 17%, Y 17%"}, {"frequency_cm-1": 127, "symmetry": "Ag", "allowed_in": "Raman", "gruneisen_parameter": 1.2, "slope_cm-1_per_GPa": 1.0, "kinetic_energy_and_motion": "Y 85%"}, {"frequency_cm-1": 151, "symmetry": "Bu", "allowed_in": "infrared", "gruneisen_parameter": -1.6, "slope_cm-1_per_GPa": -1.8, "kinetic_energy_and_motion": "O 84%; bends Si₂O₇ groups"}, {"frequency_cm-1": 159, "symmetry": "Au", "allowed_in": "infrared", "gruneisen_parameter": -0.7, "slope_cm-1_per_GPa": -0.7, "kinetic_energy_and_motion": "O 77%; bends Si₂O₇ groups"}, {"frequency_cm-1": 179, "symmetry": "Bg", "allowed_in": "Raman", "gruneisen_parameter": -0.11, "slope_cm-1_per_GPa": -0.1, "kinetic_energy_and_motion": "Y 58%, O 30%"}, {"frequency_cm-1": 189, "symmetry": "Ag", "allowed_in": "Raman", "gruneisen_parameter": -0.5, "slope_cm-1_per_GPa": -0.7, "kinetic_energy_and_motion": "Y 47%, O 38%"}, {"frequency_cm-1": 193, "symmetry": "Bu", "allowed_in": "infrared", "gruneisen_parameter": 1.55, "slope_cm-1_per_GPa": 2.1, "kinetic_energy_and_motion": "Y 75%, O 21%"}, {"frequency_cm-1": 194, "symmetry": "Au", "allowed_in": "infrared", "gruneisen_parameter": 0.62, "slope_cm-1_per_GPa": 0.8, "kinetic_energy_and_motion": "O 54%, Y 42%"}, {"frequency_cm-1": 206, "symmetry": "Ag", "allowed_in": "Raman", "gruneisen_parameter": -0.62, "slope_cm-1_per_GPa": -0.9, "kinetic_energy_and_motion": "O 76%, Y 21%; turns Si₂O₇ groups"}, {"frequency_cm-1": 209, "symmetry": "Bg", "allowed_in": "Raman", "gruneisen_parameter": -0.36, "slope_cm-1_per_GPa": -0.5, "kinetic_energy_and_motion": "O 66%, Y 29%; turns Si₂O₇ groups"}, {"frequency_cm-1": 211, "symmetry": "Au", "allowed_in": "infrared", "gruneisen_parameter": 0.29, "slope_cm-1_per_GPa": 0.4, "kinetic_energy_and_motion": "O 56%, Y 24%, Si 20%"}, {"frequency_cm-1": 217, "symmetry": "Bu", "allowed_in": "infrared", "gruneisen_parameter": -0.14, "slope_cm-1_per_GPa": -0.2, "kinetic_energy_and_motion": "O 79%, Y 17%; bends Si₂O₇ groups"}, {"frequency_cm-1": 227, "symmetry": "Bg", "allowed_in": "Raman", "gruneisen_parameter": 0.86, "slope_cm-1_per_GPa": 1.4, "kinetic_energy_and_motion": "Y 72%, O 23%"}, {"frequency_cm-1": 231, "symmetry": "Au", "allowed_in": "infrared", "gruneisen_parameter": -0.82, "slope_cm-1_per_GPa": -1.3, "kinetic_energy_and_motion": "O 79%, Y 15%; bends Si₂O₇ groups"}, {"frequency_cm-1": 237, "symmetry": "Bu", "allowed_in": "infrared", "gruneisen_parameter": -0.01, "slope_cm-1_per_GPa": 0.0, "kinetic_energy_and_motion": "O 54%, Y 39%"}, {"frequency_cm-1": 254, "symmetry": "Ag", "allowed_in": "Raman", "gruneisen_parameter": 0.78, "slope_cm-1_per_GPa": 1.4, "kinetic_energy_and_motion": "O 62%, Y 35%"}, {"frequency_cm-1": 265, "symmetry": "Bu", "allowed_in": "infrared", "gruneisen_parameter": 0.65, "slope_cm-1_per_GPa": 1.2, "kinetic_energy_and_motion": "O 64%, Si 27%"}, {"frequency_cm-1": 275, "symmetry": "Bg", "allowed_in": "Raman", "gruneisen_parameter": 1.26, "slope_cm-1_per_GPa": 2.4, "kinetic_energy_and_motion": "O 71%, Y 18%; turns Si₂O₇ groups"}, {"frequency_cm-1": 276, "symmetry": "Au", "allowed_in": "infrared", "gruneisen_parameter": 1.79, "slope_cm-1_per_GPa": 3.5, "kinetic_energy_and_motion": "O 55%, Y 36%; stretches Y–O"}, {"frequency_cm-1": 320, "symmetry": "Bu", "allowed_in": "infrared", "gruneisen_parameter": 2.33, "slope_cm-1_per_GPa": 5.3, "kinetic_energy_and_motion": "O 61%, Y 26%; stretches Y–O"}, {"frequency_cm-1": 323, "symmetry": "Ag", "allowed_in": "Raman", "gruneisen_parameter": 2.68, "slope_cm-1_per_GPa": 6.1, "kinetic_energy_and_motion": "O 63%, Y 27%; turns Si₂O₇ groups"}, {"frequency_cm-1": 325, "symmetry": "Bg", "allowed_in": "Raman", "gruneisen_parameter": 1.39, "slope_cm-1_per_GPa": 3.2, "kinetic_energy_and_motion": "O 80%; stretches Y–O"}, {"frequency_cm-1": 336, "symmetry": "Ag", "allowed_in": "Raman", "gruneisen_parameter": 0.27, "slope_cm-1_per_GPa": 0.6, "kinetic_energy_and_motion": "O 79%; bends Si₂O₇ groups"}, {"frequency_cm-1": 350, "symmetry": "Au", "allowed_in": "infrared", "gruneisen_parameter": 2.17, "slope_cm-1_per_GPa": 5.4, "kinetic_energy_and_motion": "O 71%, Y 18%; stretches Y–O"}, {"frequency_cm-1": 364, "symmetry": "Bg", "allowed_in": "Raman", "gruneisen_parameter": 1.03, "slope_cm-1_per_GPa": 2.6, "kinetic_energy_and_motion": "O 80%"}, {"frequency_cm-1": 385, "symmetry": "Au", "allowed_in": "infrared", "gruneisen_parameter": 0.23, "slope_cm-1_per_GPa": 0.6, "kinetic_energy_and_motion": "O 91%; bends Si₂O₇ groups"}, {"frequency_cm-1": 405, "symmetry": "Ag", "allowed_in": "Raman", "gruneisen_parameter": 1.3, "slope_cm-1_per_GPa": 3.7, "kinetic_energy_and_motion": "O 98%; bends Si₂O₇ groups"}, {"frequency_cm-1": 407, "symmetry": "Bu", "allowed_in": "infrared", "gruneisen_parameter": 0.21, "slope_cm-1_per_GPa": 0.6, "kinetic_energy_and_motion": "O 91%; bends Si₂O₇ groups"}, {"frequency_cm-1": 412, "symmetry": "Ag", "allowed_in": "Raman", "gruneisen_parameter": 1.46, "slope_cm-1_per_GPa": 4.2, "kinetic_energy_and_motion": "O 87%; bends Si₂O₇ groups"}, {"frequency_cm-1": 415, "symmetry": "Bg", "allowed_in": "Raman", "gruneisen_parameter": 1.6, "slope_cm-1_per_GPa": 4.7, "kinetic_energy_and_motion": "O 88%; bends Si₂O₇ groups"}, {"frequency_cm-1": 431, "symmetry": "Bg", "allowed_in": "Raman", "gruneisen_parameter": 0.36, "slope_cm-1_per_GPa": 1.1, "kinetic_energy_and_motion": "O 69%, Si 29%; bends Si₂O₇ groups"}, {"frequency_cm-1": 432, "symmetry": "Bu", "allowed_in": "infrared", "gruneisen_parameter": 1.1, "slope_cm-1_per_GPa": 3.4, "kinetic_energy_and_motion": "O 96%; bends Si₂O₇ groups"}, {"frequency_cm-1": 469, "symmetry": "Bu", "allowed_in": "infrared", "gruneisen_parameter": 0.07, "slope_cm-1_per_GPa": 0.2, "kinetic_energy_and_motion": "O 62%, Si 33%; bends Si₂O₇ groups"}, {"frequency_cm-1": 469, "symmetry": "Au", "allowed_in": "infrared", "gruneisen_parameter": 0.09, "slope_cm-1_per_GPa": 0.3, "kinetic_energy_and_motion": "O 62%, Si 36%; bends Si₂O₇ groups"}, {"frequency_cm-1": 477, "symmetry": "Ag", "allowed_in": "Raman", "gruneisen_parameter": 0.19, "slope_cm-1_per_GPa": 0.6, "kinetic_energy_and_motion": "O 63%, Si 33%; bends Si₂O₇ groups"}, {"frequency_cm-1": 485, "symmetry": "Bg", "allowed_in": "Raman", "gruneisen_parameter": 0.26, "slope_cm-1_per_GPa": 0.9, "kinetic_energy_and_motion": "O 61%, Si 34%; bends Si₂O₇ groups"}, {"frequency_cm-1": 491, "symmetry": "Au", "allowed_in": "infrared", "gruneisen_parameter": 0.61, "slope_cm-1_per_GPa": 2.1, "kinetic_energy_and_motion": "O 71%, Si 28%; bends Si₂O₇ groups"}, {"frequency_cm-1": 507, "symmetry": "Bu", "allowed_in": "infrared", "gruneisen_parameter": 0.47, "slope_cm-1_per_GPa": 1.7, "kinetic_energy_and_motion": "O 70%, Si 29%; bends Si₂O₇ groups"}, {"frequency_cm-1": 510, "symmetry": "Ag", "allowed_in": "Raman", "gruneisen_parameter": 0.72, "slope_cm-1_per_GPa": 2.6, "kinetic_energy_and_motion": "O 69%, Si 28%; bends Si₂O₇ groups"}, {"frequency_cm-1": 511, "symmetry": "Au", "allowed_in": "infrared", "gruneisen_parameter": 0.4, "slope_cm-1_per_GPa": 1.4, "kinetic_energy_and_motion": "O 80%, Si 16%; bends Si₂O₇ groups"}, {"frequency_cm-1": 557, "symmetry": "Au", "allowed_in": "infrared", "gruneisen_parameter": 1.16, "slope_cm-1_per_GPa": 4.6, "kinetic_energy_and_motion": "O 90%; bends Si₂O₇ groups"}, {"frequency_cm-1": 571, "symmetry": "Bg", "allowed_in": "Raman", "gruneisen_parameter": 1.23, "slope_cm-1_per_GPa": 5.0, "kinetic_energy_and_motion": "O 84%; bends Si₂O₇ groups"}, {"frequency_cm-1": 576, "symmetry": "Bu", "allowed_in": "infrared", "gruneisen_parameter": 0.93, "slope_cm-1_per_GPa": 3.8, "kinetic_energy_and_motion": "O 83%; bends Si₂O₇ groups"}, {"frequency_cm-1": 658, "symmetry": "Bg", "allowed_in": "Raman", "gruneisen_parameter": 0.39, "slope_cm-1_per_GPa": 1.8, "kinetic_energy_and_motion": "Si 54%, O 46%; stretches Si–O symmetrically"}, {"frequency_cm-1": 659, "symmetry": "Ag", "allowed_in": "Raman", "gruneisen_parameter": 0.41, "slope_cm-1_per_GPa": 1.9, "kinetic_energy_and_motion": "Si 62%, O 38%; stretches Si–O symmetrically"}, {"frequency_cm-1": 838, "symmetry": "Au", "allowed_in": "infrared", "gruneisen_parameter": 0.97, "slope_cm-1_per_GPa": 5.7, "kinetic_energy_and_motion": "O 84%, Si 16%; stretches Si–O"}, {"frequency_cm-1": 843, "symmetry": "Bu", "allowed_in": "infrared", "gruneisen_parameter": 0.98, "slope_cm-1_per_GPa": 5.8, "kinetic_energy_and_motion": "O 83%, Si 17%; stretches Si–O"}, {"frequency_cm-1": 883, "symmetry": "Au", "allowed_in": "infrared", "gruneisen_parameter": 1.07, "slope_cm-1_per_GPa": 6.6, "kinetic_energy_and_motion": "O 64%, Si 36%; stretches Si–O antisymmetrically"}, {"frequency_cm-1": 900, "symmetry": "Ag", "allowed_in": "Raman", "gruneisen_parameter": 0.86, "slope_cm-1_per_GPa": 5.5, "kinetic_energy_and_motion": "O 63%, Si 37%; stretches Si–O antisymmetrically"}, {"frequency_cm-1": 907, "symmetry": "Bg", "allowed_in": "Raman", "gruneisen_parameter": 0.82, "slope_cm-1_per_GPa": 5.2, "kinetic_energy_and_motion": "O 71%, Si 29%; stretches Si–O"}, {"frequency_cm-1": 910, "symmetry": "Bu", "allowed_in": "infrared", "gruneisen_parameter": 1.15, "slope_cm-1_per_GPa": 7.4, "kinetic_energy_and_motion": "O 56%, Si 44%; stretches Si–O antisymmetrically"}, {"frequency_cm-1": 912, "symmetry": "Ag", "allowed_in": "Raman", "gruneisen_parameter": 1.17, "slope_cm-1_per_GPa": 7.5, "kinetic_energy_and_motion": "O 56%, Si 44%; stretches Si–O antisymmetrically"}, {"frequency_cm-1": 936, "symmetry": "Au", "allowed_in": "infrared", "gruneisen_parameter": 1.15, "slope_cm-1_per_GPa": 7.6, "kinetic_energy_and_motion": "O 60%, Si 40%; stretches Si–O antisymmetrically"}, {"frequency_cm-1": 937, "symmetry": "Bg", "allowed_in": "Raman", "gruneisen_parameter": 1.15, "slope_cm-1_per_GPa": 7.6, "kinetic_energy_and_motion": "O 59%, Si 41%; stretches Si–O antisymmetrically"}, {"frequency_cm-1": 942, "symmetry": "Ag", "allowed_in": "Raman", "gruneisen_parameter": 0.93, "slope_cm-1_per_GPa": 6.2, "kinetic_energy_and_motion": "O 73%, Si 27%; stretches Si–O"}, {"frequency_cm-1": 945, "symmetry": "Bu", "allowed_in": "infrared", "gruneisen_parameter": 0.91, "slope_cm-1_per_GPa": 6.1, "kinetic_energy_and_motion": "O 70%, Si 30%; stretches Si–O antisymmetrically"}, {"frequency_cm-1": 955, "symmetry": "Bg", "allowed_in": "Raman", "gruneisen_parameter": 0.95, "slope_cm-1_per_GPa": 6.4, "kinetic_energy_and_motion": "O 64%, Si 35%; stretches Si–O"}, {"frequency_cm-1": 1089, "symmetry": "Au", "allowed_in": "infrared", "gruneisen_parameter": 0.56, "slope_cm-1_per_GPa": 4.3, "kinetic_energy_and_motion": "O 86%; stretches Si–O antisymmetrically"}, {"frequency_cm-1": 1126, "symmetry": "Bu", "allowed_in": "infrared", "gruneisen_parameter": 0.57, "slope_cm-1_per_GPa": 4.5, "kinetic_energy_and_motion": "O 80%, Si 19%; stretches Si–O antisymmetrically"}], "bulk_modulus_GPa": 142, "percent_change_of_axes_for_1_percent_of_volume": {"a": 0.41, "b": 0.22, "c": 0.38}}, "measured": ["Measured: bulk modulus 112 GPa (γ, ceramic)."], "ground_state": {"method": "r²SCAN", "program": "dft", "energy_above_hull_meV_per_atom": 0, "magnetic_order": "none"}, "notes_on_the_results": {"notes": ["A separate calculation of its harmonic spectrum, by frozen waves, found no imaginary mode at its own wavevectors."]}, "run_times": {"this_property": ["r²SCAN relaxation in a fixed cell, 7 runs (22 atoms, 144 k-points): from 13 s (3 steps) to 23 s (4 steps) on 16 vCPUs (AMD EPYC), summing to 2.2 min.", "r²SCAN DFPT Γ-point phonons with their ground state, 3 runs (22 atoms, 40 k-points): 32 to 38 s each on 16 vCPUs (AMD EPYC), summing to 1.8 min.", "Together these used 63 vCPU-minutes."]}}